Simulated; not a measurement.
{"material": "amorphous W₅₀Mo₃₁Si₁₉", "nominal_atomic_percent": {"Mo": 31.0, "Si": 19.0, "W": 50.0}, "how_its_cells_were_made": "The learned potential PET-MAD-S 1.6 cooled 6 melts of about 100 atoms (starting temperature 2900 to 3300 K) at 32 to 37 K/ps, with its pressure corrected to DFT's, to 45% of their starting temperature, and then to 300 K in a few ps. VASP, in r²SCAN at one k-point, without spin, then relaxed each glass's atoms and volume at 0 K. So fast a quench leaves more disorder than a real glass has, and the composition may really crystallise or unmix.", "cell": "Number 4 of 4. One cell's values scatter about the glass's.", "atoms_in_the_cell": {"Mo": 31, "Si": 19, "W": 50}, "structure": {"method": "A learned potential's quench, relaxed in r²SCAN by VASP.", "cubic_cell_side_angstrom": 11.591, "positions_angstrom": {"Mo": [[2.65, 10.16, 5.86], [11.42, 7.03, 5.42], [3.9, 11.37, 0.95], [6.14, 5.1, 6.3], [10.44, 0.06, 11.31], [1.48, 9.47, 0.32], [6.77, 7.85, 5.28], [10.97, 9.86, 2.2], [6.03, 1.51, 11.44], [2.89, 3.88, 8.72], [4.23, 3.01, 6.7], [8.37, 1.39, 0.93], [5.34, 0.56, 5.77], [10.37, 1.25, 2.52], [1.5, 5.38, 3.97], [9.32, 8.93, 6.31], [0.23, 7.56, 9.66], [7.94, 2.1, 9.35], [8.03, 0.36, 7.03], [3.97, 5.64, 10.75], [10.2, 3.44, 8.09], [2.41, 9.62, 2.8], [6.77, 8.69, 2.4], [2.03, 0.26, 10.85], [6.45, 6.28, 10.5], [4.73, 8.12, 9.35], [0.33, 9.43, 4.82], [6.17, 0.3, 2.78], [1.0, 0.49, 4.07], [10.1, 0.82, 8.34], [8.74, 6.16, 5.71]], "Si": [[8.47, 3.65, 6.09], [2.33, 1.78, 2.03], [10.17, 5.96, 3.33], [0.22, 8.79, 7.38], [0.83, 0.09, 1.47], [6.66, 2.58, 7.08], [4.49, 7.83, 3.02], [7.0, 8.84, 10.13], [6.33, 10.55, 0.59], [2.54, 7.66, 10.72], [10.04, 2.48, 10.68], [10.73, 9.15, 11.15], [0.63, 5.01, 1.57], [0.56, 7.72, 2.98], [2.83, 1.0, 5.81], [4.84, 5.76, 8.28], [8.61, 10.88, 2.54], [4.42, 10.33, 7.52], [5.39, 3.93, 0.22]], "W": [[10.9, 7.04, 0.95], [2.86, 5.3, 6.16], [8.96, 7.08, 10.41], [2.57, 6.84, 1.61], [0.58, 5.05, 8.08], [4.93, 9.68, 4.63], [8.59, 9.23, 0.62], [9.36, 9.45, 8.93], [7.26, 7.31, 7.98], [6.76, 9.82, 7.64], [10.1, 6.7, 7.89], [2.49, 6.76, 8.37], [0.61, 2.62, 0.42], [9.15, 3.7, 3.73], [2.81, 0.69, 8.26], [3.09, 2.96, 4.26], [7.66, 11.25, 10.05], [8.31, 6.39, 1.31], [7.91, 4.09, 11.15], [4.43, 7.74, 6.67], [9.24, 8.34, 3.58], [10.45, 1.95, 5.55], [2.41, 9.48, 8.69], [10.0, 11.08, 4.71], [1.49, 5.16, 10.75], [7.2, 5.86, 3.67], [4.56, 8.44, 0.49], [7.92, 4.86, 8.44], [10.97, 4.56, 5.64], [0.41, 3.14, 3.39], [4.68, 10.69, 10.14], [2.95, 4.21, 1.55], [3.67, 0.19, 3.56], [7.13, 3.55, 2.03], [2.59, 7.69, 4.68], [0.79, 2.29, 9.35], [0.19, 10.63, 9.35], [4.41, 5.4, 4.0], [5.51, 0.96, 8.59], [6.06, 3.12, 4.42], [0.55, 11.45, 6.82], [4.74, 2.39, 2.17], [7.43, 10.39, 4.78], [5.63, 3.62, 9.31], [8.06, 1.34, 4.32], [3.45, 2.47, 10.97], [5.53, 6.0, 1.57], [10.54, 4.98, 10.37], [9.94, 4.08, 1.34], [1.25, 2.72, 6.52]]}}, "density": {"method": "The volume that VASP's r²SCAN gave after the learned potential's quench.", "known_error": "Against 31 measured amorphous metals it was 3% high on average, and its root-mean-square error in a change was 9%.", "g_per_cm3": 13.5}, "resistivity": {"method": "Calculated by the Kubo–Greenwood formula, in r²SCAN without spin, by our plane-wave PAW DFT code, at 500 eV on a shifted 3×3×3 mesh. The formula's delta function is broadened to a half-width of 0.1 eV at 1/e of its height. The conductivity is averaged over the axes. The structure is VASP's relaxed one, with no thermal motion, so the temperature enters only by the Fermi function. Spin–orbit coupling, localisation beyond the cell, and a real sample's impurities, voids and surfaces are left out.", "known_error": "It narrowly missed our bar on 93 measured amorphous metals with under 40% of Mn, Fe and Co. It was about 10% low on average, and the root-mean-square error of the logarithm was 26% (32% among films), against 53% for one constant. By a split made afterwards, the 71 that are based on transition metals give 21% against 28%, with 83% of clearly different pairs in the right order, where our bar is 85%. All ten that measure over 300 µΩ cm came out at 0.4 to 0.7 of that. Only one of the 93 held nitrogen, and none was a boride or phosphide of an early transition metal.", "cautions": ["Some of these results are doubtful; see the notes after them."], "at_300_k_microohm_cm": 161.0, "at_other_broadenings_microohm_cm": {"0.05 eV": 171.0, "0.2 eV": 148.0, "0.4 eV": 138.0}, "notes_on_the_results": {"cautions": ["In this cell, the program found no broadening at which the conductivity is level at 300 K.", "Among the checked alloys that were calculated at 100 to 200 µΩ cm, one constant did as well as this method (22%), so a small difference from another such alloy may not be real."]}}, "density_of_states": {"method": "Our sums over the same levels, in r²SCAN without spin, by our plane-wave PAW DFT code, each broadened by exp(−x²/s²) with s = 0.15 eV, and counting both spins.", "known_error": "It wasn't checked against measurements. A measured Sommerfeld coefficient is larger than the bare one, by the electrons' coupling to vibrations and spins.", "at_the_fermi_level_per_ev_and_atom": 0.62}, "run_times": ["r²SCAN ground state and Kubo–Greenwood sums in our DFT code (100 atoms): 209 s on 16 vCPUs (AMD EPYC)."]}